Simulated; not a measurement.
{"formula": "Mg5SeS4", "space_group": "I4/mmm", "property": "point defect", "of": {"defect": "Mg vacancy", "site": ["Mg", "2a", 0, 0, 0]}, "method": {"name": "r²SCAN supercell at one k-point, searched from several starting structures in PBEsol, corrected for its size, and set against HSE06's band edges", "program": "VASP 6.6.1, with our DFT code for the band edges and the permittivity, and pydefect 0.10.1 for the correction", "known_error": "This sort of defect wasn't checked systematically, but donors' levels deeper than 0.1 eV were 0.4 eV from measured ones on average, and anion vacancies' 0.6 eV, and localised holes were up to 0.8 eV too deep; formation energies were 0.5 eV off for Schottky and Frenkel pairs, nearly all in halides, and a like calculation of neutral oxygen vacancies was 0.8 eV off."}, "notes": ["Aligned by the mean electrostatic potential, HSE06's valence-band top lies 0.40 eV below r²SCAN's, and its conduction-band bottom 0.07 eV below r²SCAN's, whose gap is 3.19 eV with the supercell's settings. Unless it is said below, a deep level stays put while those edges move, so its depth changes by that edge's shift.", "At a charge of 0 or above, the vacancy's holes can bond the anions around it in many ways. So further starting structures brought those anions together, or moved one towards the empty site. The most promising new structures, if any, were also relaxed in r²SCAN, and count where it finds them clearly lower. A still lower one isn't ruled out.", "The remaining notes are on the crystal's structure and ground state.", "The gap in r²SCAN is typically 20 to 30% too narrow, by our tests."], "caution": "Some of these results are doubtful; see the notes after them.", "structure": {"cell": {"a": 3.722, "c": 26.274}, "sites": [["Mg", "2a", 0, 0, 0], ["Mg", "4e", 0, 0, 0.2003], ["Mg", "4e", 0, 0, 0.3964], ["Se", "2b", 0, 0, 0.5], ["S", "4e", 0, 0, 0.1018], ["S", "4e", 0, 0, 0.2989]], "relaxed_in": "r²SCAN", "starting_structure": "a calculated one from the Alexandria database"}, "values": {"host_band_gap_eV": 3.51, "stable_charges": null, "transition_levels": [{"charges": "0/-1", "above_valence_band_eV": null, "below_conduction_band_eV": null}, {"charges": "-1/-2", "above_valence_band_eV": 1.1, "below_conduction_band_eV": 2.41, "kind": "hole localised at the defect"}], "formation_energy_with_fermi_level_at_valence_band_top_eV": {"+2": 0.75, "0": null, "-1": 2.81, "-2": 3.92}, "formation_energy_with_fermi_level_in_mid_gap_eV": 0.4, "growth_for_these_energies": {"favours_the_defect": "most", "chemical_potentials_from_elements_at_0_K_eV": {"Mg": -2.91}, "in_equilibrium_with": ["the phases into which the crystal would decompose, in its place", "solid MgSe from the Materials Project", "solid MgSe₂ from the Materials Project"]}, "opposite_growth": {"chemical_potentials_from_elements_at_0_K_eV": {"Mg": 0.0}, "in_equilibrium_with": ["the phases into which the crystal would decompose, in its place", "elemental Mg"], "adds_to_formation_energy_eV": 2.91}, "unpaired_electrons": {"-1": 1, "-2": 0}, "capture_of_a_carrier": {"charge_before": -1, "captures": "electron", "zero_phonon_line_eV": 2.41, "relaxation_energy_eV": 0.53, "mean_phonon_energy_meV": 37, "huang_rhys_factor": 14.2, "classical_barrier_to_nonradiative_capture_eV": 1.68, "emission_peak_if_radiative_eV": 1.88, "emission_width_at_300_K_eV": 0.42}}, "ground_state": {"method": "r²SCAN", "program": "our DFT code", "energy_above_hull_meV_per_atom": 13, "magnetic_order": "none"}, "notes_on_the_results": {"notes": ["Charges from +4 to −2 were calculated, in a supercell of 90 atoms whose images lie 11.2 Å apart. There, at one mean-value k-point, away from Γ, VASP relaxed 50 defect structures with PBEsol, and then, with r²SCAN, the best at each charge that the defect held. A relaxation stops, often at its first step in the second functional, once it is predicted to gain under 4 meV more in the first or 8 meV in the second, and that gain is counted. One that runs out of steps may have up to 50 meV left. The size correction (after Kumagai and Oba) uses a static permittivity of 15.5 to 15.9 by axis. Of three sites it is on the one that is lowest at a charge of −2, by 0.14 and 0.19 eV in PBEsol. Its other charges were started only there, and on another site its levels may differ.", "The level (0/−1) isn't given: a further hole may well be held like the one before it, but this method can't show how deeply. At the level (−1/−2) the hole is localised on a single Se (one with 5 Mg neighbours). Its energy is taken from the orbital that it empties, in the distorted cell with that orbital filled, since r²SCAN would spread it out, and moves with the valence-band top from r²SCAN to HSE06.", "At a charge of −2, its 4 nearest Se (at first 2.63 Å away) move about 0.05 Å outwards, and its 2 nearest S (at first 2.68 Å away) move about 0.15 Å outwards. At a charge of +2, one Se atom nearby moves 2.2 Å, into the empty site, and then has 2 S at 2.56 to 2.60 Å and 3 Se at 2.60 to 3.16 Å. At a charge of −1 the defect has the localised hole. 52% of its orbital is on one Se, with 34% in all on four more Se nearby. The first Se's 5 bonds to Mg, of 2.56 to 2.67 Å, lengthen by between 0.06 and 0.25 Å.", "These energies put the crystal 13 meV per atom above its competing phases of other formulas, which is within the functional's error, so it is taken as level with them, which narrows the chemical potentials' range or fixes them.", "At a charge of −1 the defect can capture an electron from the conduction-band bottom, which frees 2.41 eV. The atoms then move, by 1.9 amu^½ Å in mass-weighted distance, and give 0.53 eV to phonons, so the emission peaks at 1.88 eV. Of that relaxation, 0.21 eV is the correction for the cell's size, mostly for the ions' polarisation beyond it. The motion and its forces are only those within the cell. By the forces that set off that motion, the phonons' mean energy is 37 meV, and so the Huang–Rhys factor is 14. That makes the band 0.33 eV wide at half its height in the cold, and 0.42 eV at 300 K. The two states' parabolas cross 1.7 eV up, which is the classical barrier to capture without light. Any error in HSE06's gap passes into these energies. Stiff modes rule the phonons' mean energy, so the Huang–Rhys factor is a lower bound. In our tests in GaN, this method's emission peaks were 0.15 to 0.9 eV too low.", "These further numbers aren't settled. States at a charge of +4, +3 and 0 aren't counted, since this method can't put a further, loosely held hole on the same footing as the trapped first one. If they are counted, then by r²SCAN's own states, at +4, +3, +2, +1, 0, −1 and −2, without the trapped one, (+4/+3) lies 0.13 eV above the valence-band top, (+3/+2) lies 0.29 eV above the valence-band top, the metastable (0/−1) lies 0.77 eV above the valence-band top and (+2/−2) lies 0.79 eV above the valence-band top. A carrier in a wide orbital is counted from its band edge there, and moves with it from r²SCAN to HSE06. The energy of so spread a hole depends on the cell. At its one k-point, the perfect crystal's highest filled level lies 0.07 eV below the valence-band top.", "Whether a charge more positive than 0 is stable isn't known, since that turns on an energy that this method can't give.", "These numbers aren't settled, and are only for information. The charges that came out stable are +2, −1 and −2. With the Fermi level at the valence-band top, the formation energy came out at 2.77 eV or less at a charge of 0. A bound isn't a run's energy, but that of the next charge with a weakly bound carrier added. Counted from the valence-band top, the runs put the level (+2/−1) at 0.69 eV.", "With the Fermi level less than 1.56 eV below the conduction-band bottom its energy is below zero, so it would form until it had pushed the Fermi level back.", "At a charge of +2 it has in effect become Se on Mg's site beside a vacancy of Se. No barrier to that change was calculated, so a plain vacancy may persist, with other levels. Only the nearest neighbours are listed, so longer bonds may be left out. HSE06 often makes so wide a gap too narrow, by a few tenths of an eV or, in the widest, by over 2 eV, so levels may lie further from one edge or both than is given, and one just inside the true gap may be missed. The edges' error also passes into the formation energies of charged states, and of those with a shallow or localised carrier."]}, "run_times": {"this_property": ["Our DFT code, r²SCAN single point (10 atoms, 49 k-points): 6 s on 4 vCPUs (AMD EPYC).", "Our DFT code, HSE06 single point with band energies (10 atoms, 25 k-points, bands at 4 k-points): 22 s on 16 vCPUs (AMD EPYC).", "Our DFT code, r²SCAN single point with band energies (10 atoms, 144 k-points, bands at 4 k-points): 6 s on 4 vCPUs (AMD EPYC).", "Our DFT code, r²SCAN DFPT Γ-point phonons, permittivity and Born charges with their ground state (10 atoms, 49 k-points, further k-points of its own for the field's response): 23 s on 16 vCPUs (Intel Xeon).", "pydefect, finite-size charge corrections, 54 runs: 2 to 7 s each on 4 vCPUs (AMD EPYC), summing to 2.5 min.", "Its runs, timed or not, include those on the perfect crystal, and any on an element, but not those behind its hull of competing phases."]}}